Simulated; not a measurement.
{"formula": "Zn2Sn3O8", "space_group": "C2/m", "property": "relaxed structure and formation energy", "method": {"name": "r²SCAN", "program": "dft", "known_error": "On oxides and halides in our tests, it missed measured formation enthalpies by 0.07 eV per atom and volumes by 1% on average. Its competing phases and elements may have used any of our builds. Put on one zero, their energies agreed within 0.13 meV per atom in nine of ten, but about one magnetic run in fifty ended in another state."}, "notes": ["A learned potential took the relaxation's first steps, and DFT finished it. No distortion of lower symmetry was looked for, except any that an order of spins or orbitals brings, so the crystal may be unstable against one.", "The values with spin–orbit coupling rest on a further run, with no atom moved. All the others leave it out.", "The hull is built from a list of measured and predicted phases of these elements, in the same method. Most of those were relaxed by a learned potential and then loosely by DFT, which in a few left the potential's cell as it was.", "A label such as Sn1 counts that element's sites, in the structure's order.", "The formation energy is relative to hcp Zn, grey Sn and O₂ molecules.", "The gap of an oxide of Zn, Cd, In or tetravalent Sn in r²SCAN is often half the real one."], "values": {"formation_energy_eV_per_atom": -1.713, "energy_above_hull_meV_per_atom": 84, "cohesive_energy_eV_per_atom": 4.44, "band_gap_eV": 1.98, "gap_is_direct": false, "least_direct_gap_eV": 2.14, "density_g_per_cm3": 6.36, "volume_Å3_per_atom": 12.35, "magnetic_order": "none", "formation_energy_with_spin_orbit_eV_per_atom": -1.708, "band_gap_with_spin_orbit_eV": 1.98, "least_direct_gap_with_spin_orbit_eV": 2.14, "dimensions_of_bonding": 3, "is_polar": false, "nearest_neighbours_Å": {"Zn–O": 1.97, "Sn–O": 2.04}, "neighbours": {"Zn": "4 O (2 at 1.97, 1 at 1.98 and 1 at 2.03 Å) [ZnO₄ tetrahedron, angles 101 to 115°]", "Sn1": "6 O (4 at 2.05 and 2 at 2.13 Å) [SnO₆ octahedron, angles 82 to 98°]", "Sn2": "6 O (2 at 2.04, 2 at 2.05 and 2 at 2.16 Å) [SnO₆ octahedron, angles 80 to 98°]", "O1": "1 Zn at 2.03 Å and 3 Sn (1 at 2.13 and 2 at 2.16 Å)", "O2": "1 Zn at 1.98 Å and 2 Sn at 2.05 Å", "O3": "1 Zn at 1.97 Å and 2 Sn at 2.04 and 2.05 Å"}, "shortest_distances_of_other_pairs_Å": {"Sn–Sn": 3.01, "Zn–Zn": 3.21, "Zn–Sn": 3.44}, "lowest_mixture_of_other_formulas": [{"formula": "SnO2", "space_group": "P4_2/mnm", "share_of_atoms": 0.692, "formation_energy_eV_per_atom": -1.869, "structure_is_from": "the Materials Project"}, {"formula": "ZnO", "space_group": "P6_3mc", "share_of_atoms": 0.308, "formation_energy_eV_per_atom": -1.636, "structure_is_from": "the Materials Project"}], "energy_above_that_mixture_meV_per_atom": 84}, "structure": {"cell": {"a": 10.149, "b": 6.315, "c": 5.4, "beta": 111.95}, "sites": [["Zn", "4i", 0.3298, 0, 0.8698], ["Sn", "2a", 0, 0, 0], ["Sn", "4h", 0, 0.262, 0.5], ["O", "4i", 0.115, 0, 0.7416], ["O", "4i", 0.3823, 0, 0.2626], ["O", "8j", 0.1106, 0.2366, 0.2538]], "relaxed_in": "r²SCAN", "before_relaxation": {"source": "a calculated one from the Alexandria database", "space_group": "C2/m", "cell": {"a": 10.337, "b": 6.403, "c": 5.475, "beta": 111.88}, "sites": [["Zn", "4i", 0.3306, 0, 0.8714], ["Sn", "2a", 0, 0, 0], ["Sn", "4h", 0, 0.2622, 0.5], ["O", "4i", 0.1153, 0, 0.7418], ["O", "4i", 0.3822, 0, 0.2637], ["O", "8j", 0.1106, 0.2362, 0.254]]}}, "notes_on_the_results": {"notes": ["Through its 4 O, Zn shares corners with 9 Sn. Through its 6 O, each Sn shares edges with 4 Sn, and corners with 6 Zn.", "Another structure of this formula, one from the Materials Project in space group P6_3mc, is level with the crystal, and its volume is about 2% smaller.", "No moments survive from a start with parallel spins.", "The band gap is indirect, from the zone-boundary point k = (0, 0, 0.5) to Γ. The least direct gap lies at Γ. Here k is in the reciprocal axes of the conventional cell."]}, "run_times": {"relaxation_and_ground_state": ["The learned potential PET-MAD, first guess at the structure, which DFT may not use (13 atoms): 12 s on 4 vCPUs (Intel Xeon).", "r²SCAN single point, 3 runs (13 atoms): from 8 s (48 k-points) to 14 s (252 k-points) on 4 vCPUs (AMD EPYC), summing to 35 s.", "r²SCAN relaxation (13 atoms, 60 k-points, 6 steps): 14 s on 4 vCPUs (AMD EPYC).", "r²SCAN single point with band energies (13 atoms, 60 k-points, bands at 113 k-points): 7 s on 16 vCPUs (AMD EPYC).", "r²SCAN single point with band energies (13 atoms, 60 k-points, bands at 16 k-points): 8 s on 4 vCPUs (AMD EPYC).", "r²SCAN+SOC single point with band energies (13 atoms, 48 k-points, bands at 9 k-points): 7 s on 16 vCPUs (AMD EPYC).", "Together these used 8.3 vCPU-minutes."]}}